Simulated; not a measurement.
{"formula": "LiB13C2", "space_group": "Imma", "property": "point defect", "of": {"defect": "C vacancy"}, "method": {"name": "r²SCAN supercell at one k-point, searched from several starting structures in PBEsol, corrected for its size, and set against HSE06's band edges", "program": "VASP 6.6.1, with our DFT code for the band edges and the permittivity, and pydefect 0.10.1 for the correction"}, "notes": ["Charges from +2 to −2 were calculated, in a supercell of 128 atoms whose images lie 9.8 Å apart. There, at one mean-value k-point, away from Γ, VASP relaxed 15 defect structures with PBEsol, and then, with r²SCAN, the best at each charge that the defect held. A relaxation stops, often at its first step in the second functional, once it is predicted to gain under 4 meV more in the first or 8 meV in the second, and that gain is counted. One that runs out of steps may have up to 50 meV left. The size correction (after Kumagai and Oba) uses a static permittivity of 9.3 to 19.3 by axis.", "The remaining notes are on the crystal's structure and ground state.", "The gap in r²SCAN is typically 20 to 30% too narrow, by our tests."], "caution": "Some of these results are doubtful; see the notes after them.", "values": {"host_band_gap_eV": 3.39, "stable_charges": null, "transition_levels": [{"charges": "+2/+1", "above_valence_band_eV": null, "below_conduction_band_eV": null}, {"charges": "+1/0", "above_valence_band_eV": null, "below_conduction_band_eV": null}, {"charges": "0/-1", "above_valence_band_eV": null, "below_conduction_band_eV": null}, {"charges": "-1/-2", "above_valence_band_eV": 1.98, "below_conduction_band_eV": 1.41}], "formation_energy_with_fermi_level_at_valence_band_top_eV": {"+2": null, "+1": null, "0": null, "-1": 3.33, "-2": 5.31}, "formation_energy_with_fermi_level_in_mid_gap_eV": 1.64, "growth_for_these_energies": {"favours_the_defect": "most", "chemical_potentials_from_elements_at_0_K_eV": {"C": -0.92}, "in_equilibrium_with": ["solid LiB₆C from the Materials Project", "solid LiB₁₅ (structure by analogy)"]}, "opposite_growth": {"chemical_potentials_from_elements_at_0_K_eV": {"C": -0.17}, "in_equilibrium_with": ["solid LiB₆C from the Materials Project", "solid B₄C from the Materials Project"], "adds_to_formation_energy_eV": 0.75}, "unpaired_electrons": {"+2": 0, "+1": 1, "0": 0, "-1": 1, "-2": 0}, "capture_of_a_carrier": {"charge_before": -2, "captures": "hole", "zero_phonon_line_eV": 1.98, "relaxation_energy_eV": 0.59, "mean_phonon_energy_meV": 81, "huang_rhys_factor": null, "classical_barrier_to_nonradiative_capture_eV": null, "emission_peak_if_radiative_eV": 1.39, "emission_width_at_300_K_eV": 0.54}}, "structure": {"cell": {"a": 5.664, "b": 10.81, "c": 8.028}, "sites": [["Li", "4e", 0, 0.25, 0.1962], ["B", "4e", 0, 0.25, 0.8641], ["B", "8h", 0, 0.0738, 0.6772], ["B", "8h", 0, 0.1667, 0.4878], ["B", "16j", 0.1604, 0.0689, 0.3408], ["B", "16j", 0.2469, 0.0717, 0.9485], ["C", "8h", 0, 0.1193, 0.8704]], "relaxed_in": "r²SCAN", "starting_structure": "a calculated one from the Materials Project"}, "ground_state": {"method": "r²SCAN", "program": "our DFT code", "energy_above_hull_meV_per_atom": 0, "magnetic_order": "none"}, "notes_on_the_results": {"notes": ["Aligned by the mean electrostatic potential, HSE06's valence-band top lies 0.48 eV below r²SCAN's, and its conduction-band bottom 0.10 eV above r²SCAN's, whose gap is 2.81 eV with the supercell's settings. Unless it is said below, a deep level stays put while those edges move, so its depth changes by that edge's shift.", "At a charge of 0, its 4 nearest B (at first 1.41 to 1.63 Å away) move by up to 0.7 Å inwards. At a charge of −1, with one unpaired electron and 61% of the atoms' spin on three B, its 4 nearest B (at first 1.41 to 1.63 Å away) move by up to 0.8 Å inwards. At a charge of +1, with one unpaired electron and 51% of the atoms' spin on three B, its 4 nearest B (at first 1.41 to 1.63 Å away) move by up to 0.6 Å inwards. At a charge of +2, its 4 nearest B (at first 1.41 to 1.63 Å away) move by up to 0.5 Å inwards. At a charge of −2, its 4 nearest B (at first 1.41 to 1.63 Å away) move by up to 0.9 Å inwards.", "At a charge of −2 the defect can capture a hole from the valence-band top, which frees 1.98 eV. The atoms then move, by 1.1 amu^½ Å in mass-weighted distance, and give 0.59 eV to phonons, so the emission peaks at 1.39 eV. Of that relaxation, 0.16 eV is the correction for the cell's size, mostly for the ions' polarisation beyond it. The motion and its forces are only those within the cell. By the forces that set off that motion, the phonons' mean energy is 81 meV. That makes the band 0.51 eV wide at half its height in the cold, and 0.54 eV at 300 K. The classical barrier to capture and the Huang–Rhys factor are too sensitive to the small forces that were left on the initial structure to be given. Any error in HSE06's gap passes into these energies. Stiff modes rule the phonons' mean energy, so a Huang–Rhys factor made from it would be a lower bound. In our tests in GaN, this method's emission peaks were 0.15 to 0.9 eV too low.", "This method gives each carrier all of its band edge's move from r²SCAN to HSE06, or none of it, though a carrier may really take a part. Carriers that several atoms near the defect share are given none, which may leave the calculated state too low at a charge of +2, +1 and 0. So the energy at a charge of +2, +1 or 0 turns on that, and isn't settled. That leaves the list of stable charges and the levels (+2/+1), (+1/0) and (0/−1) unsettled.", "A separate search, for the crystal's doping limits, found this defect lower, with a formation energy at the valence-band top of 8.45 eV at a charge of −3 and 10.88 eV at −4. So which charges are stable isn't settled, nor is any level or energy that this undercuts.", "These numbers aren't settled, and are only for information. The charges that came out stable are +2, +1, 0, −1 and −2. With the Fermi level at the valence-band top, the formation energy came out at 1.11 eV at a charge of +2, 1.36 eV at +1 and 1.98 eV at 0. Counted from the valence-band top, the runs put the level (+2/+1) at 0.24 eV, the level (+1/0) at 0.63 eV and the level (0/−1) at 1.35 eV.", "With the Fermi level less than 0.74 eV below the conduction-band bottom its energy is below zero, so it would form until it had pushed the Fermi level back.", "HSE06 often makes so wide a gap too narrow, by a few tenths of an eV or, in the widest, by over 2 eV, so levels may lie further from one edge or both than is given, and one just inside the true gap may be missed. The edges' error also passes into the formation energies of charged states, and of those with a shallow or localised carrier."], "on_the_method": {"known_error": "This sort of defect wasn't checked systematically, but donors' levels deeper than 0.1 eV were 0.4 eV from measured ones on average, and anion vacancies' 0.6 eV; formation energies were 0.5 eV off for Schottky and Frenkel pairs, nearly all in halides, and a like calculation of neutral oxygen vacancies was 0.8 eV off."}}, "run_times": {"this_property": ["Our DFT code, r²SCAN single point (32 atoms, 45 k-points): 7 s on 4 vCPUs (Intel Xeon).", "Our DFT code, HSE06 single point with band energies (32 atoms, 45 k-points, bands at 4 k-points): 1.7 min on 16 vCPUs (AMD EPYC).", "Our DFT code, r²SCAN single point with band energies (32 atoms, 75 k-points, bands at 4 k-points): 9 s on 4 vCPUs (Intel Xeon).", "Our DFT code, r²SCAN DFPT Γ-point phonons, permittivity and Born charges with their ground state (32 atoms, 45 k-points, further k-points of its own for the field's response): 51 s on 16 vCPUs (AMD EPYC).", "Our DFT code, r²SCAN DFPT Γ-point phonons with their ground state (32 atoms, 160 k-points): 94 s on 16 vCPUs (AMD EPYC).", "pydefect, finite-size charge corrections, 18 runs: 2 to 5 s each on 4 vCPUs, summing to 61 s.", "Its runs, timed or not, include those on the perfect crystal, and any on an element, but not those behind its hull of competing phases."]}}